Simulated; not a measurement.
{"step": "NiCl2* → NiCl* + Cl*", "covered_by": "Cl*, 10 in the cell, or 8.7 a nm²", "face": "NiSi₂(111)", "about": "Part of a network of reactions for the thermal atomic layer deposition of NiSi2 on itself. The slab was cut from the crystal at rev-vdW-DF2's lattice (a = 5.437 Å), and is 10.9 Å thick, with its lowest 50% of atoms held and Si outermost. In rev-vdW-DF2 it had the lowest surface energy of 18 endings of 9 low-index faces that aren't polar, each in its smallest cell, at chemical potentials midway between those of the film's equilibria with its two neighbouring solids. In rev-vdW-DF2's tests of this slab with Cl, CO and an adatom, a finer k-mesh than the energies' moved an energy of adsorption by up to 0.02 eV (2.5%), a wider cell (where the site was the same) by 0.009 eV (1.1%), and more held layers by 0.01 eV (1.2%), where the percentages are of those energies' mean size.", "method": "Plane-wave PAW DFT in our DFT code. rev-vdW-DF2 made the structures and vibrations, from starts that learned potentials proposed, and r²SCAN+rVV10, optB88-vdW and RPBE are single points on those structures. optB88-vdW is close kin to rev-vdW-DF2, so their agreement shows little. RPBE has no dispersion, so it binds large fragments too weakly, to the slab and to each other. A star marks what is adsorbed. Energies are electronic, with no zero-point energy unless they say so. PET-MAD ran with D3 dispersion. The slab is Ni36Si72, with its lowest 54 atoms held, in a cell of 1.15 nm² by 27.5 Å, with a dipole correction. Its k-mesh is 2×2 shifted for structures and 3×3 shifted for energies, which are extrapolated from a Gaussian smearing of 0.2 eV. Each energy had a search for lower electronic states. rev-vdW-DF2's also tested for a magnet, and the other methods have spin only where it found one. In a bond or a structure the slab's atoms are marked (s) and the layer's (l), and z is from the slab's highest atom under the layer alone. Atoms count as bonded within 1.22 times the sum of their covalent radii plus 0.1 Å, and hollows of different stacking aren't told apart. Wavenumbers are with the slab held still, so by the reduced mass the stretch of a bond to one of its atoms is too low, by up to about half where that atom is much the lighter. The layer is held still too, so the stretch of a heavy atom's bond to one of its light atoms can be several times too low. The layer's copies are spectators, and whatever the equation names is added to them. Every structure has that same count, which stay whole on the slab but are arranged anew, and its energy is taken against the layer alone, as its own search arranged it, which needn't be the lowest way. What is added can squeeze the spectators into the rest of a small cell, which can cost more than on a wide face at this coverage. Only a metal atom that is added, bare or in a complex, may bond to spectators, and not if one of its ligands is their like. Any other bond to one counts as another species, and so as another step. Whether such a layer would form, or last at a process's temperature, isn't tested here. Each reactant and product is at its lowest found, in a cell of its own with the whole layer. But NiCl2* was sought by landing the free molecule, so a lower form may lie behind a barrier. A path may pass through such a form, and the values still count from the given one.", "the_layer_alone_in_rev-vdW-DF2": {"copies_by_their_bonds": {"Cl to 1 Si": 9, "Cl to 1 Ni and 1 Si": 1}, "it_rebuilds_the_face": "It moves atoms of the slab by up to about 1.0 Å."}, "search": "The learned potential PET-MAD began 18 scans and 40 guesses with the bonds half made, tried tops in 64 further arrangements of the spectators, and refined the lowest. DFT tried 1 of its lowest paths, and a lower one may exist. Moves between sites, of the spectators too, are taken to be faster than the step.", "known_errors": ["Against 15 barriers of small molecules on Ru, Rh, Ir and NiAl, derived from measurements (three are those of functionals that match molecular beams, one of them RPBE), the mean absolute error was 0.41 eV (46% of the mean size) in rev-vdW-DF2, 0.50 (55%) in r²SCAN+rVV10, 0.35 (39%) in optB88-vdW and 0.16 (18%) in RPBE. On average rev-vdW-DF2 put the 7 from the gas 0.56 eV (77%) too low, the 5 splittings on the surface 0.29 eV (31%) too low and the 3 recombinations 0.28 eV (22%) too high. In rev-vdW-DF2, 29 differences between them of over 0.2 eV (0.87 on average) were 58% off, and 86% had the right sign. So rev-vdW-DF2 missed our pass mark (0.2 eV and 25%, with differences under 50% off and 85% right in sign). RPBE met it. Trends between faces are barely tested. No measured case had a halogen, a precursor or a large ligand, or was on Mo or a silicide.", "In all 26 whole reactions that were checked against tabulated enthalpies (of metal halides, carbonyls and RuO₄), all four methods put the way from the gaseous precursor to the film too far uphill, by a mean 1.6 to 1.9 eV a molecule (47% to 57% of the mean size). Their spread doesn't show this error, and how it's shared among the steps is unknown.", "That check is of clean faces. Among spectators only two values were checked, water's binding among O on Ru and CO's barrier to burning among O on Rh (with 0.44 of a layer, against the measured 0.5), and the mean absolute error was 0.18 eV (20% of the mean size) in rev-vdW-DF2, 0.33 (37%) in r²SCAN+rVV10, 0.18 (21%) in optB88-vdW and 0.27 (30%) in RPBE. These are too few for a pass.", "A lower arrangement may exist. A fragment that is no step's reactant has seldom had such a start.", "Of 161 random states and tops on covered faces, a search twice as long from another seed found one lower by over 0.1 eV for 29 (18%), by 1.12 eV at most, and only a higher one for 25. It found one for 1 of the 2 that had none.", "In 14 random cases with no spin in the narrower cells, VASP's r²SCAN+rVV10 gave the saddles' heights over their two ends within 0.008 eV of this program's on average (1.0% of their mean size), and 0.04 eV at worst."], "outcome": "The top is a saddle that was converged on DFT's forces, with a negative curvature along its mode. DFT relaxations from its two sides gave the structures before and after it. Those could stop at 0.05 eV/Å, so either may be a shelf and no true minimum.", "top_above_the_reactants_eV": {"covered": {"rev-vdW-DF2": 0.54, "r²SCAN+rVV10": 0.62, "optB88-vdW": 0.55, "RPBE": 0.52, "range": "0.10 eV, 18% of their mean size (0.08 eV without RPBE)"}, "clean": {"rev-vdW-DF2": 0.06, "r²SCAN+rVV10": -0.07, "optB88-vdW": 0.08, "RPBE": -0.04}}, "top_above_the_free_molecule_eV": {"covered": {"rev-vdW-DF2": -0.38, "r²SCAN+rVV10": 0.23, "optB88-vdW": -0.27, "RPBE": 1.81, "range": "2.19 eV, 326% of their mean size (0.61 eV without RPBE)", "signs": "differ"}, "clean": {"rev-vdW-DF2": -3.12, "r²SCAN+rVV10": -2.84, "optB88-vdW": -3.09, "RPBE": -2.18}}, "top_above_the_products_eV": {"covered": {"rev-vdW-DF2": 0.96, "r²SCAN+rVV10": 1.01, "optB88-vdW": 1.03, "RPBE": 0.99, "range": "0.07 eV, 7% of their mean size (0.07 eV without RPBE)"}, "clean": {"rev-vdW-DF2": 0.95, "r²SCAN+rVV10": 1.05, "optB88-vdW": 0.9, "RPBE": 0.94}}, "reaction_energy_eV": {"covered": {"rev-vdW-DF2": -0.42, "r²SCAN+rVV10": -0.39, "optB88-vdW": -0.48, "RPBE": -0.47, "range": "0.09 eV, 20% of their mean size (0.09 eV without RPBE)", "signs": "agree"}, "clean": {"rev-vdW-DF2": -0.89, "r²SCAN+rVV10": -1.12, "optB88-vdW": -0.81, "RPBE": -0.98}}, "rise_of_the_top_from_the_clean_face_eV": {"rev-vdW-DF2": 2.75, "r²SCAN+rVV10": 3.07, "optB88-vdW": 2.83, "RPBE": 3.99, "range": "1.24 eV, 39% of their mean size (0.32 eV without RPBE)", "signs": "agree"}, "rates": {"about": "By transition-state theory, at kT/h over the highest in free energy of the top and the two sides, with no tunnelling, diffusion or count of equivalent paths. Where two fragments meet, a constant is per site, and is to be multiplied by both coverages. The adsorbate's atoms vibrate harmonically on a rigid slab, with imaginary modes and those under 50 cm⁻¹ raised to that, which understates the entropy of what is loosely bound. They leave out the layer's own vibrations and the entropy of its arrangements.", "°C": [200, 300, 400], "forward": {"rev-vdW-DF2_zero_point_change_to_the_top_eV": -0.02, "rev-vdW-DF2_prefactor_over_the_top_at_300_°C_per_s": "1.1e+13", "log10_rate_constant_per_s": {"rev-vdW-DF2": [7.5, 8.5, 9.2], "r²SCAN+rVV10": [6.6, 7.8, 8.6], "optB88-vdW": [7.4, 8.4, 9.1], "RPBE": [7.7, 8.7, 9.4], "range": [1.1, 0.9, 0.8], "range_without_RPBE": [0.9, 0.7, 0.6]}}, "backward": {"rev-vdW-DF2_zero_point_change_to_the_top_eV": -0.02, "rev-vdW-DF2_prefactor_over_the_top_at_300_°C_per_s": "5.2e+12", "log10_rate_constant_per_s": {"rev-vdW-DF2": [2.7, 4.5, 5.7], "r²SCAN+rVV10": [2.1, 4.0, 5.3], "optB88-vdW": [1.9, 3.8, 5.2], "RPBE": [2.4, 4.2, 5.5], "range": [0.8, 0.7, 0.5], "range_without_RPBE": [0.8, 0.7, 0.5]}}, "from_the_gas": {"about": "Of an ideal gas that is trapped at every collision, and then either leaves or takes this step, on 15 sites a nm². It assumes a free way to where the path begins, which may be a ready hole in the layer, so the real chance may be orders of magnitude lower.", "collisions_per_site_and_s_at_10_Pa": [7100.0, 6400.0, 5900.0], "log10_chance_per_collision_if_the_way_in_is_free": {"rev-vdW-DF2": [-1.8, -2.3, -2.7], "r²SCAN+rVV10": [-8.2, -7.6, -7.2], "optB88-vdW": [-2.9, -3.3, -3.5], "RPBE": [-25.0, -21.5, -19.0], "range": [23.2, 19.2, 16.3], "range_without_RPBE": [6.4, 5.3, 4.5]}}}, "in_rev-vdW-DF2": {"apart": {"NiCl2*": "Ni to 3 Ni and 4 Si; Cl to 1 Si; Cl to 1 Ni and 1 Si", "NiCl*": "Ni to 3 Ni and 4 Si; Cl to 1 Si", "Cl*": "Cl to 1 Si"}, "along_the_path": {"before": {"eV_against_the_top_on_the_structures_mesh": -0.37, "parting_Ni1–Cl3_Å": 2.33, "bonded": "Ni to 3 Ni and 4 Si; Cl to 1 Ni and 1 Si"}, "top": {"eV_against_the_top_on_the_structures_mesh": 0.0, "parting_Ni1–Cl3_Å": 2.65, "bonded": "Ni to 3 Ni and 4 Si; Cl to 1 Ni and 1 Si"}, "after": {"eV_against_the_top_on_the_structures_mesh": -0.48, "parting_Ni1–Cl3_Å": 3.35, "bonded": "Ni to 3 Ni and 4 Si; Cl to 1 Ni and 1 Si"}}, "at_the_top": {"bonds_to_the_slab_Å": {"Ni1–Si(s)": [2.24, 2.26, 2.38, 2.51], "Ni1–Ni(s)": [2.54, 2.57, 2.74], "Cl3–Ni(s)": [2.29], "Cl3–Si(s)": [2.49]}, "own_bonds_Å": {"Ni1–Cl2": 2.19}, "bader_charge_e": -0.99, "bader_charges_e": {"Ni1": -0.02, "Cl2": -0.48, "Cl3": -0.49}, "work_function_eV": {"the_layer_alone": 5.73, "with_it": 5.8}, "wavenumbers_cm-1": "66 116 124 137 155 162 198 240 343", "to_the_nearest_spectators_Å": ["Cl3–Cl(l) 3.06", "Cl2–Cl(l) 3.13", "Cl2–Cl(l) 3.25"], "structure_Å": "Ni1 0.00 0.00 -0.08; Cl2 -0.15 -0.71 1.98; Cl3 0.26 2.49 0.80; Si(s) -0.11 -0.04 -2.32; Ni(s) -2.01 -1.19 -1.50; Ni(s) 1.81 -1.20 -1.45; Ni(s) -0.31 2.15 -1.39; Si(s) -0.12 -2.19 -0.63; Si(s) -2.28 0.97 -0.50; Si(s) 2.25 0.77 -0.04; Si(s) -0.12 4.64 -0.39; Cl(l) -0.14 5.43 1.55; Cl(l) -0.15 -3.65 0.91; Cl(l) -2.80 1.11 1.51"}}, "notes": ["Where a top lies below the reactants or the products, the barrier is only the rise to the higher of those.", "In RPBE the reactant lies above the free molecule at this structure, so barriers and rates from that state mean little there."], "doubts": ["The barrier to getting through the layer from the gas has no estimate here, and may be what limits this step.", "Some of these results are doubtful; see the notes after them."], "notes_on_the_results": {"doubts": ["NiCl2*, with the layer, moves an atom of the slab by about 1.09 Å, so it doesn't simply lie on the face as that was cut.", "On PET-MAD 18 of 48 starts of NiCl2* on the clean face broke up, so it may split as it lands. Its state is only the lowest that stayed whole.", "NiCl*, with the layer, moves an atom of the slab by about 1.11 Å, so it doesn't simply lie on the face as that was cut.", "Cl*, with the layer, moves an atom of the slab by about 1.06 Å, so it doesn't simply lie on the face as that was cut.", "On a rigid slab the saddle has no imaginary mode, so its lowest one is left out of the rates.", "The top, with the layer, moves an atom of the slab by about 0.96 Å, so it doesn't simply lie on the face as that was cut."]}, "run_times": ["a search for a fragment's layers with the learned potential PET-MAD (126 atoms): 3,204 s on 16 vCPUs (AMD EPYC).", "anneals by molecular dynamics, and relaxations with a learned potential, and not DFT (118 atoms): 46 s on one shared H100.", "relaxations with a learned potential, and not DFT (118 atoms): 1 s on one shared H100.", "rev-vdW-DF2 relaxation of a slab in our DFT code, 3 runs (118 atoms): 81 to 179 s each on 16 vCPUs (AMD EPYC, Intel Xeon).", "rev-vdW-DF2 single point on a slab in our DFT code, with a search for lower electronic states, 3 runs (118 to 121 atoms): 37 to 426 s each on 16 vCPUs (AMD EPYC, Intel Xeon).", "a search for a fragment's poses with the learned potential PET-MAD (111 atoms): 668 s on 16 vCPUs (AMD EPYC).", "a search for a step's saddles with the learned potential PET-MAD, 2 runs (111 to 121 atoms): 1,318 to 2,229 s each on 16 vCPUs (AMD EPYC).", "a search for a fragment's poses among spectators with the learned potential PET-MAD (121 atoms): 1,495 s on 16 vCPUs (AMD EPYC).", "rev-vdW-DF2 search for a saddle and its ends in our DFT code, with the learned potential PET-MAD choosing the steps (121 atoms): 947 s on 16 vCPUs (Intel Xeon).", "r²SCAN+rVV10 single point on a slab in our DFT code, with a search for lower electronic states, 2 runs (118 to 121 atoms): 184 to 282 s each on 16 vCPUs (AMD EPYC).", "optB88-vdW single point on a slab in our DFT code, with a search for lower electronic states, 2 runs (118 to 121 atoms): 92 to 133 s each on 16 vCPUs (AMD EPYC, Intel Xeon).", "RPBE single point on a slab in our DFT code, with a search for lower electronic states, 2 runs (118 to 121 atoms): 48 to 75 s each on 16 vCPUs (AMD EPYC).", "rev-vdW-DF2 force constants of an adsorbate by finite differences in our DFT code (121 atoms): 394 s on 16 vCPUs (Intel Xeon)."]}